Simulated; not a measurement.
{"formula": "MgFe4P12", "space_group": "Im-3", "property": "magnetic ordering temperature, exchange couplings and magnons", "method": {"name": "r²SCAN linear response, with a classical Monte Carlo", "program": "The DFT code and UppASD 6.0.2"}, "notes": ["The spins are turned slightly, with all the electrons free to relax, and the energy is mapped on E = −Σ J e·e over pairs of unit vectors, so a positive J favours parallel spins.", "The Curie–Weiss temperature is much rougher than an ordering temperature, and can have the wrong sign where couplings compete.", "A coupling's neighbours are the number of such pairs that an atom of its first site has, on average.", "The remaining notes are on the crystal's structure and ground state.", "r²SCAN puts the magnetic metals Cr, Fe and Co too low in energy beside many of their compounds, so one that has been made can seem unstable, most of all where that element is among its competing phases.", "r²SCAN can give a metal moments that are too large, or that the real one lacks, and can choose the wrong order."], "caution": "Some of these results are doubtful; see the notes after them.", "structure": {"cell": {"a": 7.758}, "sites": [["Mg", "2a", 0, 0, 0], ["Fe", "8c", 0.25, 0.25, 0.25], ["P", "24g", 0, 0.147, 0.3516]], "relaxed_in": "r²SCAN", "starting_structure": "a calculated one from the Alexandria database"}, "values": {"curie_temperature_K": 87, "mean_field_temperature_K": 96, "curie_weiss_temperature_K": 96, "model_keeps_the_order": true, "magnon_bandwidth_meV": 127, "spin_wave_stiffness_meV_Å2": 1010, "exchange_stiffness_pJ_per_m": 2.8, "mean_spins_with_what_they_induce_μB": {"Fe": 0.55}, "chief_couplings": [{"pair": "Fe–Fe", "distance_Å": 3.88, "neighbours": 4, "J_meV": -1.28}, {"pair": "Fe–Fe", "distance_Å": 5.49, "neighbours": 8, "J_meV": 1.08}, {"pair": "Fe–Fe", "distance_Å": 6.72, "neighbours": 2, "J_meV": 2.15}, {"pair": "Fe–Fe", "distance_Å": 6.72, "neighbours": 6, "J_meV": 0.41}, {"pair": "Fe–Fe", "distance_Å": 7.76, "neighbours": 2, "J_meV": 1.48}, {"pair": "Fe–Fe", "distance_Å": 7.76, "neighbours": 4, "J_meV": 1.04}, {"pair": "Fe–Fe", "distance_Å": 8.67, "neighbours": 8, "J_meV": 0.41}, {"pair": "Fe–Fe", "distance_Å": 8.67, "neighbours": 8, "J_meV": -0.02}, {"pair": "Fe–Fe", "distance_Å": 9.5, "neighbours": 16, "J_meV": {"from": 0.08, "to": 0.26}}]}, "ground_state": {"method": "r²SCAN", "program": "dft", "energy_above_hull_meV_per_atom": 99, "magnetic_order": "ferromagnetic"}, "notes_on_the_results": {"notes": ["In this calculation it is a metal.", "All of one atom's couplings add up to: Fe +24.8 meV. The model fades them out between 12 and 24 Å, and each sum is of the faded ones, though the chief couplings are given whole. Pairs that the crystal's symmetry relates have different couplings in this order, which no Heisenberg model on a rigid lattice would give. The couplings are therefore averaged for all but the magnons, and then add up to: Fe +24.8 meV.", "In the model this order is stable against every small turn, so no spiral, canting or other order lies lower.", "Moments this small change their size as they turn, which the model leaves out, so the temperatures may be wrong by a factor of two or more.", "The magnons are from linear spin-wave theory without anisotropy. The higher magnons would be broadened by the electrons' spin flips. The model holds these small moments at a fixed size, so its magnons may be far off.", "The response is on a k-mesh of 512 points, with a smearing of 0.1 eV.", "A metal's distant couplings converge slowly. In our test on 142 metals of up to 16 atoms, by the force theorem, a k-mesh 1.5 times as fine, with the couplings faded out by 36 Å, changed the mean-field temperature by a median 1%. It changed those stiffnesses and magnon speeds that we would give as values by a median 3%, and one in ten by over 14%, and it reversed the order's stability against small turns in 9 of the metals.", "The remaining notes are on the crystal's structure and ground state.", "In its magnetic order, a distortion shifts atoms by up to 0.01 Å, which is averaged out in the structure that is given."]}, "run_times": {"this_property": ["r²SCAN single point (17 atoms, 4×4×4 k-mesh, spin-polarised, light settings): 16 s on 4 vCPUs (Intel Xeon).", "r²SCAN single point with exchange couplings (17 atoms, 8×8×8 k-mesh, spin-polarised): 5.3 min on 16 vCPUs (Intel Xeon).", "UppASD, classical Heisenberg Monte Carlo temperature scan with the model's ground state and spin waves (3 spins and 1,149 couplings per cell, supercells of some thousands of spins): 5.9 min on 2 vCPUs (AMD EPYC).", "Together these used 97 vCPU-minutes."]}}